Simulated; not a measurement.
{"formula": "MnFe6Ge", "space_group": "P-6m2", "property": "orbital make-up of the electronic states", "method": {"name": "r²SCAN, with Löwdin's projections of the states", "program": "our DFT code", "known_error": "In our tests on 61 crystals, our DFT code and VASP agreed within 0.05 eV on a centre and 1 point on a share nine times in ten, but another choice of orbitals often changes a share by 10 to 60% of itself, and typically moves a centre by 0.1 eV, or by 0.3 for an early metal's d and 0.7 for a metal's p."}, "notes": ["Our DFT code projects the states on free atoms' orbitals, made orthogonal by Löwdin's method, and our own script averages over energy, so counts and shares are approximate.", "A shell's centre is the mean energy of the middle 80% of its filled states, over all its element's atoms, and its marks are the means around their 10% and 90% points. Its count includes its share of the bonds, so a formally empty shell has one too.", "Energies are from the Fermi level, and states are counted down to −12 eV, or −17 for Ge 4s and Ge 4p. A shell may have gaps between its marks, so its centre is a mean and needn't be a level. Weight in a distant band can pull a mark far out, and the centre too.", "Densities of states are of both spins, and are converged to about 5%, except beside narrow peaks and in dips. Those at the Fermi level are averaged over about 0.1 eV, so beside a steep edge they take in its tail.", "The rest of the states lies in shells that aren't named, such as most elements' outer s, or in no orbital, as between the atoms. Most metals' empty p shells aren't projected on, so their neighbours' counts and shares take in part of that weight.", "The remaining notes are on the crystal's structure and ground state.", "r²SCAN puts the magnetic metals Cr, Fe and Co too low in energy beside many of their compounds, so one that has been made can seem unstable, most of all where that element is among its competing phases.", "r²SCAN can give a metal moments that are too large, or that the real one lacks, and can choose the wrong order."], "values": {"filled_shells": {"Mn 3d": {"electrons_per_atom": 5.5, "centre_eV": -3.8, "lower_mark_eV": -4.9, "upper_mark_eV": -1.5}, "Fe 3d": {"electrons_per_atom": 6.8, "centre_eV": -2.59, "lower_mark_eV": -4.7, "upper_mark_eV": -0.8}, "Ge 4s": {"electrons_per_atom": 1.5, "centre_eV": -9.93, "lower_mark_eV": -11.1, "upper_mark_eV": -4.5}, "Ge 4p": {"electrons_per_atom": 3.4, "centre_eV": -4.46, "lower_mark_eV": -6.8, "upper_mark_eV": -1.3}}, "states_at_the_fermi_level_per_eV_per_atom": 0.52, "mean_states_per_eV_per_atom_in_ranges_from_the_fermi_level": {"−1.5 to 0 eV": 1.05, "−0.3 to 0 eV": 0.68, "0 to 0.3 eV": 0.63, "0 to 1.5 eV": 0.78}, "shares_at_the_fermi_level_percent": {"Fe 3d": 68, "Ge 4p": 9, "Mn 3d": 7, "Ge 4s": 1, "the rest": 16}, "states_at_the_fermi_level_per_eV_per_atom_of_its_element": {"Mn 3d": 0.3, "Fe 3d": 0.47, "Ge 4s": 0.021, "Ge 4p": 0.35}}, "structure": {"cell": {"a": 5.163, "c": 4.209}, "sites": [["Mn", "1a", 0, 0, 0], ["Fe", "3j", 0.507, 0.493, 0], ["Fe", "3k", 0.8251, 0.1749, 0.5], ["Ge", "1d", "1/3", "2/3", 0.5]], "relaxed_in": "r²SCAN", "starting_structure": "a calculated one from the Alexandria database"}, "ground_state": {"method": "r²SCAN", "program": "our DFT code", "energy_above_hull_meV_per_atom": 127, "magnetic_order": "ferrimagnetic"}, "notes_on_the_results": {"notes": ["Within 1.5 eV of the Fermi level the density of states, per eV and atom and averaged over about 0.1 eV, is highest (1.68) at −1.10 eV. Within 1.5 eV of the Fermi level it is lowest (0.42) at +0.55 eV."]}, "run_times": {"this_property": ["Our DFT code, r²SCAN single point with density of states (8 atoms, 576 k-points, 3,600-point k-mesh for the density of states, spin-polarised): 92 s on 16 vCPUs (Intel Xeon)."]}}